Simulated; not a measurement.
{"formula": "Y2NiIrAl4", "space_group": "Amm2", "property": "relaxed structure and formation energy", "method": {"name": "r²SCAN", "program": "dft", "known_error": "On alloys and other crystals with few anions or none in our tests, it missed measured formation enthalpies by 0.05 eV per atom and volumes by 1.5% on average. Its competing phases and elements may have used any of our builds. Put on one zero, their energies agreed within 0.13 meV per atom in nine of ten, but about one magnetic run in fifty ended in another state."}, "notes": ["A learned potential took the relaxation's first steps, and DFT finished it. No distortion of lower symmetry was looked for, except any that an order of spins or orbitals brings, so the crystal may be unstable against one.", "The values with spin–orbit coupling rest on a further run, with no atom moved. All the others leave it out.", "The hull is built from a list of measured and predicted phases of these elements, in the same method. Most of those were relaxed by a learned potential and then loosely by DFT, which in a few left the potential's cell as it was.", "In our tests the cohesive energies of 22 transition metals missed by 0.4 eV per atom on average, and a compound carries its elements' errors in proportion.", "The states at the Fermi level are averaged over about 0.1 eV.", "A label such as Y1 counts that element's sites, in the structure's order.", "The formation energy is relative to hcp Y (ferromagnetic in r²SCAN, unlike the real metal; the moments lower that metal by about 40 meV per Y atom), ferromagnetic fcc Ni, fcc Ir and fcc Al.", "Our list of phases has no other structure of this formula, so none was compared."], "structure": {"cell": {"a": 6.984, "b": 4.091, "c": 10.301}, "sites": [["Y", "2a", 0, 0, 0], ["Y", "2b", 0.5, 0, 0.1241], ["Ni", "2a", 0, 0, 0.2754], ["Ir", "2b", 0.5, 0, 0.8457], ["Al", "4c", 0.1879, 0, 0.7187], ["Al", "4c", 0.2981, 0, 0.4]], "relaxed_in": "r²SCAN", "before_relaxation": {"source": "a calculated one from the Open Quantum Materials Database", "space_group": "Amm2", "cell": {"a": 7.023, "b": 4.114, "c": 10.272}, "sites": [["Y", "2a", 0, 0, 0], ["Y", "2b", 0.5, 0, 0.1263], ["Ni", "2a", 0, 0, 0.2774], ["Ir", "2b", 0.5, 0, 0.846], ["Al", "4c", 0.1885, 0, 0.7161], ["Al", "4c", 0.2978, 0, 0.4052]]}}, "values": {"formation_energy_eV_per_atom": -0.803, "energy_above_hull_meV_per_atom": 21, "cohesive_energy_eV_per_atom": 5.1, "band_gap_eV": 0.0, "states_at_fermi_level_per_eV_per_atom": 0.54, "unenhanced_sommerfeld_coefficient_mJ_per_K2_per_mol_of_atoms": 1.27, "density_g_per_cm3": 6.06, "volume_Å3_per_atom": 18.4, "magnetic_order": "none", "formation_energy_with_spin_orbit_eV_per_atom": -0.801, "band_gap_with_spin_orbit_eV": 0.0, "states_at_fermi_level_with_spin_orbit_per_eV_per_atom": 0.53, "dimensions_of_bonding": 3, "is_polar": true, "nearest_neighbours_Å": {"Ni–Al": 2.45, "Ir–Al": 2.54, "Y–Ni": 2.84, "Y–Ir": 2.87}, "neighbours": {"Y1": "3 Ni (1 at 2.84 and 2 at 3.09 Å), 10 Al (4 at 3.10, 2 at 3.18 and 4 at 3.31 Å) and 2 Y at 3.72 Å", "Y2": "3 Ir (1 at 2.87 and 2 at 3.07 Å), 10 Al (4 at 3.14, 2 at 3.17 and 4 at 3.39 Å) and 2 Y at 3.72 Å", "Ni": "6 Al (2 at 2.45 and 4 at 2.50 Å) and 3 Y (1 at 2.84 and 2 at 3.09 Å)", "Ir": "6 Al (2 at 2.54 and 4 at 2.55 Å) and 3 Y (1 at 2.87 and 2 at 3.07 Å)", "Al1": "2 Ni at 2.50 Å, 1 Ir at 2.54 Å, 3 Al (1 at 2.63 and 2 at 2.88 Å) and 5 Y (2 at 3.14, 1 at 3.18 and 2 at 3.31 Å)", "Al2": "1 Ni at 2.45 Å, 2 Ir at 2.55 Å, 3 Al (1 at 2.82 and 2 at 2.88 Å) and 5 Y (2 at 3.10, 1 at 3.17 and 2 at 3.39 Å) [1 more Al at 3.37 Å]"}, "lowest_mixture_of_other_formulas": [{"formula": "YNiAl2", "space_group": "Cmcm", "share_of_atoms": 0.5, "formation_energy_eV_per_atom": -0.681, "structure_is_from": "the Materials Project"}, {"formula": "Y6Ir5Al7", "space_group": "P6_3/mcm", "share_of_atoms": 0.281, "formation_energy_eV_per_atom": -0.984, "structure_is_by_analogy": true}, {"formula": "Y2Ir3Al9", "space_group": "Cmcm", "share_of_atoms": 0.219, "formation_energy_eV_per_atom": -0.941, "structure_is_from": "the Materials Project"}], "energy_above_that_mixture_meV_per_atom": 21}, "notes_on_the_results": {"notes": ["No lower state came from starting with parallel or opposed spins."]}, "run_times": {"relaxation_and_ground_state": ["The learned potential PET-OMat, first guess at the structure, which DFT may not use (8 atoms): 9 s on 4 vCPUs (AMD EPYC).", "r²SCAN single point, 8 runs (8 atoms): from 11 s (240 k-points, light settings) to 29 s (240 k-points, spin-polarised, light settings) on 4 vCPUs (AMD EPYC), summing to 2.4 min.", "r²SCAN single point, 4 runs (16 atoms, spin-polarised, light settings): from 13 s (120 k-points) to 21 s (150 k-points) on 16 vCPUs (AMD EPYC), summing to 66 s.", "r²SCAN relaxation, 2 runs (8 atoms): 14 s (300 k-points, 6 steps) and 14 s (600 k-points, 4 steps) on 16 vCPUs (AMD EPYC).", "r²SCAN single point with band energies (8 atoms, 288 k-points, bands at 261 k-points): 10 s on 16 vCPUs (AMD EPYC).", "r²SCAN single point with density of states (8 atoms, 144 k-points, 1,152-point k-mesh for the density of states): 10 s on 16 vCPUs (AMD EPYC).", "r²SCAN+SOC single point with density of states (8 atoms, 144 k-points, 1,152-point k-mesh for the density of states): 21 s on 16 vCPUs (AMD EPYC).", "Together these used 46 vCPU-minutes."]}}